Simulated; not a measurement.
{"material": "amorphous Si₀.₉P₀.₁O₁.₇₆N₀.₂ on GaN", "family": "amorphous insulators on GaN and silicon carbide", "design": {"channel": "GaN", "host": "Si", "guest": "P", "share": 0.1, "nitrogen": 0.1}, "what": "one periodic stack of amorphous Si₀.₉P₀.₁O₁.₇₆N₀.₂ and GaN(0001), with two interfaces", "formula": "Ga120H18N128O81P4Si37", "method": "Quenched from the melt with the learned potential PET-MAD, and partly relaxed in r²SCAN with the channel's inner planes held. The barriers use this stack's line-up, HSE06 edges for the channel, and dielectric-dependent PBE0 edges for the vibrating glass. The channel is two mirrored halves, whose backs are capped with hydrogen and face each other across a gap.", "check_against_measurements": {"summary": "Barriers for holes were compared with 18 photoemission values from three groups, mostly of simple oxides on GaN. A change of insulator within one group's values was 0.63 eV off, against 1.03 eV for predicting no change, but among the metal oxides alone it was hardly better than predicting no change. Barriers for electrons failed the same check (1.6 eV off, no better than no change), and oxynitrides, the interface's own dipole and the other properties are unchecked.", "properties": {"barrier for holes": {"bar": "missed, with an error in a change of 0.63 eV, where 0.5 was allowed and predicting no change gives 1.03", "least_change_taken_as_resolved": "0.65 eV"}}, "failed": {"barrier for electrons": "an error in a change of 1.63 eV, against a bar of 0.50 and 1.60 for predicting no change"}}, "known_limit": "Against 12 measured cases on GaN and SiC, ten of this method's conduction edges were within about 0.8 eV, as often high as low. MgO's was about 3 eV too low, and that of an oxide of Al and Ti 1.5 eV too high. So a change in the barrier for electrons between insulators was no better than predicting none.", "caveats": ["By our own rule, a cell is partly crystallised if its cations' strongest Bragg peak is over half a perfect crystal's. Glassy ones have 0.15 to 0.4 of it, and some lie between.", "The hybrid's gaps of these glasses can miss those of real films by about 2 eV either way. Silica's is 9.9 eV against a measured 8.9 (Afanas'ev and Stesmans, 2000), and MgO's barriers on GaN are 2.3 eV for holes and 0.1 for electrons, against a measured 1.2 and 2.8 (Supardan and colleagues, 2019)."], "against_photoemission": "This very pair wasn't compared. In the check's SiO₂ on GaN, the barrier for holes is within 0.1 eV of the median of 2 series of measurements (whose values span 1.2 eV). Nitrogen moves the valence edge, and this design may miss by another amount.", "quench_ps": 13.8, "partly_crystallised": false, "strongest_bragg_peak_of_the_cations": 0.218, "barriers_ev": {"electrons": 3.685, "holes": 1.654}, "r2scan_gap_at_one_k_point_ev": 1.46, "largest_force_left_ev_angstrom": 0.101, "structure_from_learned_potential": {"lattice_angstrom": [[9.567, 5.524, 0.0], [-9.567, 5.524, 0.0], [0.0, 0.0, 46.839]], "sites_fractional": [["Ga", 0.004, 0.506, 0.599], ["Ga", 0.1713, 0.8391, 0.599], ["Ga", 0.0018, 0.0077, 0.6], ["Ga", 0.1784, 0.3393, 0.6001], ["Ga", 0.3324, 0.6672, 0.5965], ["Ga", 0.338, 0.1691, 0.5972], ["Ga", 0.5029, 0.5025, 0.6003], ["Ga", 0.667, 0.8335, 0.5965], ["Ga", 0.5085, 0.001, 0.5967], ["Ga", 0.674, 0.3364, 0.6], ["Ga", 0.8276, 0.6646, 0.6006], ["Ga", 0.8414, 0.1739, 0.5984], ["N", 0.166, 0.6719, 0.5848], ["N", 0.3405, 0.0019, 0.5849], ["N", 0.1709, 0.1685, 0.5848], ["N", 0.3375, 0.5029, 0.5846], ["N", 0.5004, 0.8323, 0.5837], ["N", 0.5069, 0.3363, 0.5862], ["N", 0.6657, 0.6674, 0.5847], ["N", 0.8336, 0.0038, 0.5852], ["N", 0.6735, 0.1699, 0.5848], ["N", 0.8359, 0.5045, 0.5852], ["N", 0.9987, 0.836, 0.588], ["N", 0.0085, 0.3385, 0.5856], ["Ga", 0.1658, 0.6671, 0.5434], ["Ga", 0.3341, 0.9999, 0.5433], ["Ga", 0.1668, 0.167, 0.5436], ["Ga", 0.3338, 0.4996, 0.5435], ["Ga", 0.4999, 0.8329, 0.5427], ["Ga", 0.5017, 0.3344, 0.5442], ["Ga", 0.6662, 0.6658, 0.5435], ["Ga", 0.8337, 0.001, 0.5435], ["Ga", 0.6682, 0.1678, 0.5434], ["Ga", 0.8335, 0.5007, 0.544], ["Ga", 0.999, 0.8333, 0.5447], ["Ga", 0.0017, 0.3344, 0.5439], ["N", 0.0, 0.5, 0.5299], ["N", 0.1667, 0.8333, 0.5299], ["N", 0.0, 0.0, 0.5299], ["N", 0.1667, 0.3333, 0.5299], ["N", 0.3333, 0.6667, 0.5299], ["N", 0.3333, 0.1667, 0.5299], ["N", 0.5, 0.5, 0.5299], ["N", 0.6667, 0.8333, 0.5299], ["N", 0.5, 0.0, 0.5299], ["N", 0.6667, 0.3333, 0.5299], ["N", 0.8333, 0.6667, 0.5299], ["N", 0.8333, 0.1667, 0.5299], ["Ga", 0.0, 0.5, 0.4881], ["Ga", 0.1667, 0.8333, 0.4881], ["Ga", 0.0, 0.0, 0.4881], ["Ga", 0.1667, 0.3333, 0.4881], ["Ga", 0.3333, 0.6667, 0.4881], ["Ga", 0.3333, 0.1667, 0.4881], ["Ga", 0.5, 0.5, 0.4881], ["Ga", 0.6667, 0.8333, 0.4881], ["Ga", 0.5, 0.0, 0.4881], ["Ga", 0.6667, 0.3333, 0.4881], ["Ga", 0.8333, 0.6667, 0.4881], ["Ga", 0.8333, 0.1667, 0.4881], ["N", 0.1667, 0.6667, 0.4745], ["N", 0.3333, 1.0, 0.4745], ["N", 0.1667, 0.1667, 0.4745], ["N", 0.3333, 0.5, 0.4745], ["N", 0.5, 0.8333, 0.4745], ["N", 0.5, 0.3333, 0.4745], ["N", 0.6667, 0.6667, 0.4745], ["N", 0.8333, 1.0, 0.4745], ["N", 0.6667, 0.1667, 0.4745], ["N", 0.8333, 0.5, 0.4745], ["N", 0.0, 0.8333, 0.4745], ["N", 1.0, 0.3333, 0.4745], ["Ga", 0.1667, 0.6667, 0.4327], ["Ga", 0.3333, 1.0, 0.4327], ["Ga", 0.1667, 0.1667, 0.4327], ["Ga", 0.3333, 0.5, 0.4327], ["Ga", 0.5, 0.8333, 0.4327], ["Ga", 0.5, 0.3333, 0.4327], ["Ga", 0.6667, 0.6667, 0.4327], ["Ga", 0.8333, 1.0, 0.4327], ["Ga", 0.6667, 0.1667, 0.4327], ["Ga", 0.8333, 0.5, 0.4327], ["Ga", 0.0, 0.8333, 0.4327], ["Ga", 1.0, 0.3333, 0.4327], ["N", 0.0, 0.5, 0.419], ["N", 0.1667, 0.8333, 0.419], ["N", 0.0, 0.0, 0.419], ["N", 0.1667, 0.3333, 0.419], ["N", 0.3333, 0.6667, 0.419], ["N", 0.3333, 0.1667, 0.419], ["N", 0.5, 0.5, 0.419], ["N", 0.6667, 0.8333, 0.419], ["N", 0.5, 0.0, 0.419], ["N", 0.6667, 0.3333, 0.419], ["N", 0.8333, 0.6667, 0.419], ["N", 0.8333, 0.1667, 0.419], ["Ga", 0.0, 0.5, 0.3772], ["Ga", 0.1667, 0.8333, 0.3772], ["Ga", 0.0, 0.0, 0.3772], ["Ga", 0.1667, 0.3333, 0.3772], ["Ga", 0.3333, 0.6667, 0.3772], ["Ga", 0.3333, 0.1667, 0.3772], ["Ga", 0.5, 0.5, 0.3772], ["Ga", 0.6667, 0.8333, 0.3772], ["Ga", 0.5, 0.0, 0.3772], ["Ga", 0.6667, 0.3333, 0.3772], ["Ga", 0.8333, 0.6667, 0.3772], ["Ga", 0.8333, 0.1667, 0.3772], ["N", 0.1667, 0.6667, 0.3636], ["N", 0.3333, 1.0, 0.3636], ["N", 0.1667, 0.1667, 0.3636], ["N", 0.3333, 0.5, 0.3636], ["N", 0.5, 0.8333, 0.3636], ["N", 0.5, 0.3333, 0.3636], ["N", 0.6667, 0.6667, 0.3636], ["N", 0.8333, 1.0, 0.3636], ["N", 0.6667, 0.1667, 0.3636], ["N", 0.8333, 0.5, 0.3636], ["N", 0.0, 0.8333, 0.3636], ["N", 1.0, 0.3333, 0.3636], ["H", 0.3333, 1.0, 0.3418], ["H", 0.1667, 0.1667, 0.3418], ["H", 0.3333, 0.5, 0.3418], ["H", 0.5, 0.8333, 0.3418], ["H", 0.6667, 0.6667, 0.3418], ["H", 0.6667, 0.1667, 0.3418], ["H", 0.8333, 0.5, 0.3418], ["H", 0.0, 0.8333, 0.3418], ["H", 1.0, 0.3333, 0.3418], ["Ga", 0.9962, 0.5015, 0.9989], ["Ga", 0.1702, 0.83, 0.0028], ["Ga", 0.0153, 0.0021, 0.0006], ["Ga", 0.1587, 0.3247, 0.999], ["Ga", 0.3316, 0.6602, 0.9977], ["Ga", 0.3283, 0.1591, 0.9997], ["Ga", 0.4984, 0.4981, 0.0068], ["Ga", 0.6614, 0.8294, 0.0004], ["Ga", 0.4979, 0.9916, 0.0042], ["Ga", 0.6631, 0.3194, 0.997], ["Ga", 0.8278, 0.668, 0.9981], ["Ga", 0.8294, 0.1777, 0.9997], ["N", 0.1671, 0.6626, 0.0146], ["N", 0.3344, 0.9986, 0.0152], ["N", 0.1678, 0.1692, 0.0155], ["N", 0.3287, 0.4939, 0.0131], ["N", 0.494, 0.8236, 0.0148], ["N", 0.4975, 0.3298, 0.0132], ["N", 0.6645, 0.665, 0.0154], ["N", 0.8383, 0.0047, 0.0092], ["N", 0.6624, 0.1606, 0.0158], ["N", 0.8242, 0.4975, 0.0113], ["N", 0.9995, 0.8296, 0.0132], ["N", 0.9983, 0.3358, 0.0133], ["Ga", 0.1671, 0.6656, 0.0555], ["Ga", 0.3335, 0.0003, 0.0563], ["Ga", 0.1673, 0.1677, 0.0562], ["Ga", 0.3312, 0.4998, 0.0555], ["Ga", 0.4983, 0.8308, 0.0559], ["Ga", 0.5, 0.3312, 0.0555], ["Ga", 0.6679, 0.6673, 0.0565], ["Ga", 0.8343, 0.0014, 0.0544], ["Ga", 0.6667, 0.1668, 0.0564], ["Ga", 0.8319, 0.4997, 0.054], ["Ga", 0.9996, 0.8324, 0.0554], ["Ga", 0.0002, 0.3343, 0.0551], ["N", 0.0, 0.5, 0.0691], ["N", 0.1667, 0.8333, 0.0691], ["N", 0.0, 0.0, 0.0691], ["N", 0.1667, 0.3333, 0.0691], ["N", 0.3333, 0.6667, 0.0691], ["N", 0.3333, 0.1667, 0.0691], ["N", 0.5, 0.5, 0.0691], ["N", 0.6667, 0.8333, 0.0691], ["N", 0.5, 0.0, 0.0691], ["N", 0.6667, 0.3333, 0.0691], ["N", 0.8333, 0.6667, 0.0691], ["N", 0.8333, 0.1667, 0.0691], ["Ga", 0.0, 0.5, 0.1109], ["Ga", 0.1667, 0.8333, 0.1109], ["Ga", 0.0, 0.0, 0.1109], ["Ga", 0.1667, 0.3333, 0.1109], ["Ga", 0.3333, 0.6667, 0.1109], ["Ga", 0.3333, 0.1667, 0.1109], ["Ga", 0.5, 0.5, 0.1109], ["Ga", 0.6667, 0.8333, 0.1109], ["Ga", 0.5, 0.0, 0.1109], ["Ga", 0.6667, 0.3333, 0.1109], ["Ga", 0.8333, 0.6667, 0.1109], ["Ga", 0.8333, 0.1667, 0.1109], ["N", 0.1667, 0.6667, 0.1246], ["N", 0.3333, 1.0, 0.1246], ["N", 0.1667, 0.1667, 0.1246], ["N", 0.3333, 0.5, 0.1246], ["N", 0.5, 0.8333, 0.1246], ["N", 0.5, 0.3333, 0.1246], ["N", 0.6667, 0.6667, 0.1246], ["N", 0.8333, 1.0, 0.1246], ["N", 0.6667, 0.1667, 0.1246], ["N", 0.8333, 0.5, 0.1246], ["N", 0.0, 0.8333, 0.1246], ["N", 1.0, 0.3333, 0.1246], ["Ga", 0.1667, 0.6667, 0.1663], ["Ga", 0.3333, 1.0, 0.1663], ["Ga", 0.1667, 0.1667, 0.1663], ["Ga", 0.3333, 0.5, 0.1663], ["Ga", 0.5, 0.8333, 0.1663], ["Ga", 0.5, 0.3333, 0.1663], ["Ga", 0.6667, 0.6667, 0.1663], ["Ga", 0.8333, 1.0, 0.1663], ["Ga", 0.6667, 0.1667, 0.1663], ["Ga", 0.8333, 0.5, 0.1663], ["Ga", 0.0, 0.8333, 0.1663], ["Ga", 1.0, 0.3333, 0.1663], ["N", 0.0, 0.5, 0.18], ["N", 0.1667, 0.8333, 0.18], ["N", 0.0, 0.0, 0.18], ["N", 0.1667, 0.3333, 0.18], ["N", 0.3333, 0.6667, 0.18], ["N", 0.3333, 0.1667, 0.18], ["N", 0.5, 0.5, 0.18], ["N", 0.6667, 0.8333, 0.18], ["N", 0.5, 0.0, 0.18], ["N", 0.6667, 0.3333, 0.18], ["N", 0.8333, 0.6667, 0.18], ["N", 0.8333, 0.1667, 0.18], ["Ga", 0.0, 0.5, 0.2218], ["Ga", 0.1667, 0.8333, 0.2218], ["Ga", 0.0, 0.0, 0.2218], ["Ga", 0.1667, 0.3333, 0.2218], ["Ga", 0.3333, 0.6667, 0.2218], ["Ga", 0.3333, 0.1667, 0.2218], ["Ga", 0.5, 0.5, 0.2218], ["Ga", 0.6667, 0.8333, 0.2218], ["Ga", 0.5, 0.0, 0.2218], ["Ga", 0.6667, 0.3333, 0.2218], ["Ga", 0.8333, 0.6667, 0.2218], ["Ga", 0.8333, 0.1667, 0.2218], ["N", 0.1667, 0.6667, 0.2355], ["N", 0.3333, 1.0, 0.2355], ["N", 0.1667, 0.1667, 0.2355], ["N", 0.3333, 0.5, 0.2355], ["N", 0.5, 0.8333, 0.2355], ["N", 0.5, 0.3333, 0.2355], ["N", 0.6667, 0.6667, 0.2355], ["N", 0.8333, 1.0, 0.2355], ["N", 0.6667, 0.1667, 0.2355], ["N", 0.8333, 0.5, 0.2355], ["N", 0.0, 0.8333, 0.2355], ["N", 1.0, 0.3333, 0.2355], ["H", 0.3333, 1.0, 0.2572], ["H", 0.1667, 0.1667, 0.2572], ["H", 0.3333, 0.5, 0.2572], ["H", 0.5, 0.8333, 0.2572], ["H", 0.6667, 0.6667, 0.2572], ["H", 0.6667, 0.1667, 0.2572], ["H", 0.8333, 0.5, 0.2572], ["H", 0.0, 0.8333, 0.2572], ["H", 1.0, 0.3333, 0.2572], ["O", 0.5195, 0.304, 0.846], ["O", 0.0433, 0.2028, 0.6865], ["O", 0.7362, 0.9339, 0.8289], ["O", 0.829, 0.5847, 0.6878], ["O", 0.5887, 0.0755, 0.7136], ["O", 0.6581, 0.8311, 0.6367], ["Si", 0.1806, 0.6728, 0.7749], ["O", 0.4601, 0.6502, 0.7359], ["O", 0.104, 0.1865, 0.7425], ["O", 0.8112, 0.7241, 0.9625], ["Si", 0.0579, 0.7556, 0.905], ["N", 0.0105, 0.0612, 0.8445], ["O", 0.0829, 0.8092, 0.7084], ["O", 0.469, 0.4776, 0.6382], ["O", 0.0425, 0.7495, 0.8702], ["O", 0.9023, 0.6419, 0.9172], ["O", 0.3102, 0.6759, 0.6343], ["Si", 0.1664, 0.6617, 0.9479], ["O", 0.8263, 0.3882, 0.9076], ["Si", 0.6123, 0.7085, 0.7192], ["O", 0.16, 0.6921, 0.9145], ["O", 0.4197, 0.4685, 0.9398], ["O", 0.985, 0.0542, 0.6367], ["O", 0.7181, 0.0121, 0.6748], ["Si", 0.7829, 0.507, 0.9016], ["O", 0.7355, 0.0626, 0.7842], ["N", 0.5149, 0.5546, 0.7834], ["Si", 0.8614, 0.0703, 0.8459], ["O", 0.8509, 0.1287, 0.7235], ["Si", 0.2682, 0.9789, 0.7974], ["O", 0.9083, 0.8232, 0.6689], ["Si", 0.6906, 0.9043, 0.7953], ["O", 0.2185, 0.6909, 0.686], ["O", 0.7563, 0.8062, 0.7848], ["Si", 0.004, 0.947, 0.8186], ["O", 0.6722, 0.2244, 0.8215], ["O", 0.621, 0.3611, 0.7055], ["O", 0.0464, 0.1243, 0.9084], ["O", 0.6419, 0.6691, 0.6873], ["O", 0.7916, 0.2891, 0.9681], ["Si", 0.0302, 0.9015, 0.6916], ["O", 0.8194, 0.926, 0.9297], ["O", 0.348, 0.9007, 0.7235], ["O", 0.9871, 0.4987, 0.6381], ["O", 0.1926, 0.0473, 0.9705], ["O", 0.831, 0.3331, 0.7802], ["Si", 0.4595, 0.3094, 0.7111], ["O", 0.7774, 0.5698, 0.8694], ["Si", 0.151, 0.1326, 0.7703], ["Si", 0.7892, 0.4443, 0.7044], ["Si", 0.8596, 0.3581, 0.651], ["O", 0.8868, 0.2077, 0.8279], ["O", 0.5644, 0.9967, 0.6346], ["Si", 0.3407, 0.4123, 0.6599], ["O", 0.0165, 0.5529, 0.9614], ["O", 0.5288, 0.808, 0.7856], ["Si", 0.5304, 0.5064, 0.9137], ["N", 0.175, 0.9952, 0.8246], ["Si", 0.2696, 0.4659, 0.9429], ["O", 0.0067, 0.0251, 0.788], ["Si", 0.3285, 0.6692, 0.6673], ["Si", 0.4328, 0.3789, 0.775], ["Si", 0.3964, 0.314, 0.8628], ["Si", 0.7026, 0.0219, 0.7095], ["Si", 0.6937, 0.6447, 0.7737], ["O", 0.8576, 0.4788, 0.736], ["O", 0.6307, 0.1578, 0.9253], ["P", 0.2784, 0.0172, 0.6553], ["O", 0.629, 0.4366, 0.9167], ["Si", 0.7203, 0.7718, 0.9431], ["O", 0.4255, 0.0704, 0.8088], ["Si", 0.9932, 0.124, 0.7167], ["Si", 0.7842, 0.2069, 0.8027], ["Si", 0.7968, 0.2767, 0.9328], ["Si", 0.1982, 0.7638, 0.7134], ["Si", 0.8687, 0.4893, 0.7705], ["O", 0.4396, 0.3723, 0.7404], ["N", 0.1533, 0.31, 0.9595], ["O", 0.7107, 0.3142, 0.6372], ["O", 0.231, 0.0408, 0.7685], ["O", 0.1631, 0.6678, 0.7407], ["O", 0.8716, 0.8446, 0.8814], ["O", 0.4038, 0.1439, 0.7199], ["O", 0.2783, 0.2948, 0.8391], ["N", 0.0967, 0.9073, 0.9186], ["O", 0.4852, 0.8109, 0.6744], ["O", 0.5191, 0.2195, 0.967], ["P", 0.5115, 0.1034, 0.9472], ["O", 0.0209, 0.5816, 0.7853], ["O", 0.4494, 0.447, 0.8835], ["O", 0.5253, 0.3187, 0.7896], ["O", 0.1781, 0.4102, 0.9127], ["O", 0.9002, 0.7839, 0.8282], ["O", 0.7031, 0.6621, 0.7391], ["O", 0.6086, 0.7802, 0.9639], ["O", 0.2811, 0.6052, 0.7802], ["O", 0.9057, 0.2238, 0.9295], ["O", 0.8478, 0.359, 0.6859], ["O", 0.1696, 0.0262, 0.6758], ["Si", 0.1855, 0.1258, 0.8478], ["O", 0.6643, 0.8738, 0.7224], ["Si", 0.2085, 0.96, 0.9437], ["O", 0.1959, 0.881, 0.6383], ["Si", 0.8931, 0.735, 0.8617], ["N", 0.188, 0.3278, 0.6406], ["O", 0.3386, 0.1473, 0.6366], ["O", 0.3727, 0.0465, 0.9312], ["O", 0.7776, 0.5624, 0.7816], ["O", 0.7508, 0.6181, 0.6365], ["Si", 0.5331, 0.2318, 0.8168], ["P", 0.4347, 0.0358, 0.7058], ["P", 0.6029, 0.9104, 0.6535], ["O", 0.5156, 0.9895, 0.9647], ["O", 0.2877, 0.1556, 0.8759], ["O", 0.334, 0.5352, 0.6786], ["O", 0.9695, 0.9674, 0.7143], ["O", 0.3739, 0.3269, 0.6854], ["N", 0.2868, 0.6158, 0.9579], ["N", 0.3972, 0.0159, 0.6739], ["Si", 0.8979, 0.9831, 0.8994], ["O", 0.2424, 0.825, 0.7896], ["O", 0.2082, 0.8225, 0.9629], ["Si", 0.7718, 0.6681, 0.6689], ["O", 0.8207, 0.0503, 0.8794], ["Si", 0.0654, 0.2561, 0.9271], ["Si", 0.4408, 0.6526, 0.771], ["Si", 0.0316, 0.2005, 0.6519], ["O", 0.8979, 0.2299, 0.6415], ["O", 0.6353, 0.672, 0.9159], ["O", 0.2687, 0.283, 0.7836]]}, "structure_after_r2scan": {"lattice_angstrom": [[9.567, 5.524, 0.0], [-9.567, 5.524, 0.0], [0.0, 0.0, 46.839]], "sites_fractional": [["Ga", 0.0024, 0.5044, 0.5995], ["Ga", 0.1696, 0.8378, 0.5991], ["Ga", 0.0001, 0.0066, 0.6], ["Ga", 0.1769, 0.3379, 0.6004], ["Ga", 0.331, 0.6658, 0.5968], ["Ga", 0.3366, 0.1669, 0.5976], ["Ga", 0.5007, 0.5005, 0.6006], ["Ga", 0.6656, 0.8322, 0.5967], ["Ga", 0.5071, 0.9998, 0.5966], ["Ga", 0.6721, 0.3347, 0.6], ["Ga", 0.8254, 0.6625, 0.6008], ["Ga", 0.84, 0.1726, 0.5985], ["N", 0.1647, 0.6707, 0.585], ["N", 0.3391, 0.0005, 0.5848], ["N", 0.1701, 0.1672, 0.585], ["N", 0.3362, 0.5015, 0.5847], ["N", 0.499, 0.8308, 0.5838], ["N", 0.505, 0.3347, 0.5864], ["N", 0.6638, 0.666, 0.5849], ["N", 0.832, 0.0024, 0.5852], ["N", 0.6722, 0.1685, 0.5848], ["N", 0.8346, 0.5032, 0.5854], ["N", 0.9971, 0.8347, 0.5881], ["N", 0.0074, 0.3376, 0.5858], ["Ga", 0.1656, 0.667, 0.5436], ["Ga", 0.334, 1.0, 0.5433], ["Ga", 0.1669, 0.1671, 0.5438], ["Ga", 0.3337, 0.4994, 0.5436], ["Ga", 0.4998, 0.8327, 0.5428], ["Ga", 0.5015, 0.3343, 0.5443], ["Ga", 0.6659, 0.6657, 0.5437], ["Ga", 0.8334, 0.0009, 0.5435], ["Ga", 0.6681, 0.1677, 0.5434], ["Ga", 0.8335, 0.5007, 0.5441], ["Ga", 0.9988, 0.8332, 0.5449], ["Ga", 0.0018, 0.3344, 0.5441], ["N", 0.0, 0.5, 0.5299], ["N", 0.1667, 0.8333, 0.5299], ["N", 0.0, 0.0, 0.5299], ["N", 0.1667, 0.3333, 0.5299], ["N", 0.3333, 0.6667, 0.5299], ["N", 0.3333, 0.1667, 0.5299], ["N", 0.5, 0.5, 0.5299], ["N", 0.6667, 0.8333, 0.5299], ["N", 0.5, 0.0, 0.5299], ["N", 0.6667, 0.3333, 0.5299], ["N", 0.8333, 0.6667, 0.5299], ["N", 0.8333, 0.1667, 0.5299], ["Ga", 0.0, 0.5, 0.4881], ["Ga", 0.1667, 0.8333, 0.4881], ["Ga", 0.0, 0.0, 0.4881], ["Ga", 0.1667, 0.3333, 0.4881], ["Ga", 0.3333, 0.6667, 0.4881], ["Ga", 0.3333, 0.1667, 0.4881], ["Ga", 0.5, 0.5, 0.4881], ["Ga", 0.6667, 0.8333, 0.4881], ["Ga", 0.5, 0.0, 0.4881], ["Ga", 0.6667, 0.3333, 0.4881], ["Ga", 0.8333, 0.6667, 0.4881], ["Ga", 0.8333, 0.1667, 0.4881], ["N", 0.1667, 0.6667, 0.4745], ["N", 0.3333, 1.0, 0.4745], ["N", 0.1667, 0.1667, 0.4745], ["N", 0.3333, 0.5, 0.4745], ["N", 0.5, 0.8333, 0.4745], ["N", 0.5, 0.3333, 0.4745], ["N", 0.6667, 0.6667, 0.4745], ["N", 0.8333, 1.0, 0.4745], ["N", 0.6667, 0.1667, 0.4745], ["N", 0.8333, 0.5, 0.4745], ["N", 0.0, 0.8333, 0.4745], ["N", 1.0, 0.3333, 0.4745], ["Ga", 0.1667, 0.6667, 0.4327], ["Ga", 0.3333, 1.0, 0.4327], ["Ga", 0.1667, 0.1667, 0.4327], ["Ga", 0.3333, 0.5, 0.4327], ["Ga", 0.5, 0.8333, 0.4327], ["Ga", 0.5, 0.3333, 0.4327], ["Ga", 0.6667, 0.6667, 0.4327], ["Ga", 0.8333, 1.0, 0.4327], ["Ga", 0.6667, 0.1667, 0.4327], ["Ga", 0.8333, 0.5, 0.4327], ["Ga", 0.0, 0.8333, 0.4327], ["Ga", 1.0, 0.3333, 0.4327], ["N", 0.0, 0.5, 0.419], ["N", 0.1667, 0.8333, 0.419], ["N", 0.0, 0.0, 0.419], ["N", 0.1667, 0.3333, 0.419], ["N", 0.3333, 0.6667, 0.419], ["N", 0.3333, 0.1667, 0.419], ["N", 0.5, 0.5, 0.419], ["N", 0.6667, 0.8333, 0.419], ["N", 0.5, 0.0, 0.419], ["N", 0.6667, 0.3333, 0.419], ["N", 0.8333, 0.6667, 0.419], ["N", 0.8333, 0.1667, 0.419], ["Ga", 0.0, 0.5, 0.3772], ["Ga", 0.1667, 0.8333, 0.3772], ["Ga", 0.0, 0.0, 0.3772], ["Ga", 0.1667, 0.3333, 0.3772], ["Ga", 0.3333, 0.6667, 0.3772], ["Ga", 0.3333, 0.1667, 0.3772], ["Ga", 0.5, 0.5, 0.3772], ["Ga", 0.6667, 0.8333, 0.3772], ["Ga", 0.5, 0.0, 0.3772], ["Ga", 0.6667, 0.3333, 0.3772], ["Ga", 0.8333, 0.6667, 0.3772], ["Ga", 0.8333, 0.1667, 0.3772], ["N", 0.1667, 0.6667, 0.3636], ["N", 0.3333, 1.0, 0.3636], ["N", 0.1667, 0.1667, 0.3636], ["N", 0.3333, 0.5, 0.3636], ["N", 0.5, 0.8333, 0.3636], ["N", 0.5, 0.3333, 0.3636], ["N", 0.6667, 0.6667, 0.3636], ["N", 0.8333, 1.0, 0.3636], ["N", 0.6667, 0.1667, 0.3636], ["N", 0.8333, 0.5, 0.3636], ["N", 0.0, 0.8333, 0.3636], ["N", 1.0, 0.3333, 0.3636], ["H", 0.3333, 1.0, 0.3418], ["H", 0.1667, 0.1667, 0.3418], ["H", 0.3333, 0.5, 0.3418], ["H", 0.5, 0.8333, 0.3418], ["H", 0.6667, 0.6667, 0.3418], ["H", 0.6667, 0.1667, 0.3418], ["H", 0.8333, 0.5, 0.3418], ["H", 0.0, 0.8333, 0.3418], ["H", 1.0, 0.3333, 0.3418], ["Ga", 0.9958, 0.5016, 0.9986], ["Ga", 0.1703, 0.8307, 0.0022], ["Ga", 0.0129, 0.0028, 0.0008], ["Ga", 0.1579, 0.3244, 0.9989], ["Ga", 0.3305, 0.6596, 0.9975], ["Ga", 0.3275, 0.1591, 0.9993], ["Ga", 0.4986, 0.4991, 0.0057], ["Ga", 0.6603, 0.83, 1.0], ["Ga", 0.4978, 0.9923, 0.0039], ["Ga", 0.6614, 0.3193, 0.9973], ["Ga", 0.8261, 0.6671, 0.9977], ["Ga", 0.8292, 0.1794, 0.9992], ["N", 0.1671, 0.6635, 0.0144], ["N", 0.3342, 0.999, 0.015], ["N", 0.1672, 0.1685, 0.0155], ["N", 0.3284, 0.494, 0.0131], ["N", 0.4934, 0.8241, 0.0146], ["N", 0.4963, 0.3302, 0.013], ["N", 0.6641, 0.6661, 0.0152], ["N", 0.8371, 0.0052, 0.0093], ["N", 0.6621, 0.1614, 0.0157], ["N", 0.824, 0.4973, 0.0113], ["N", 0.9989, 0.8298, 0.0126], ["N", 0.9982, 0.3364, 0.0133], ["Ga", 0.1671, 0.6657, 0.0553], ["Ga", 0.3334, 0.0003, 0.0561], ["Ga", 0.1672, 0.1677, 0.0561], ["Ga", 0.3314, 0.4996, 0.0553], ["Ga", 0.4982, 0.831, 0.0557], ["Ga", 0.4997, 0.3317, 0.0553], ["Ga", 0.6676, 0.6673, 0.0563], ["Ga", 0.8341, 0.0017, 0.0542], ["Ga", 0.6667, 0.1668, 0.0563], ["Ga", 0.8318, 0.4996, 0.0539], ["Ga", 0.9996, 0.8323, 0.0552], ["Ga", 0.0, 0.3343, 0.055], ["N", 0.0, 0.5, 0.0691], ["N", 0.1667, 0.8333, 0.0691], ["N", 0.0, 0.0, 0.0691], ["N", 0.1667, 0.3333, 0.0691], ["N", 0.3333, 0.6667, 0.0691], ["N", 0.3333, 0.1667, 0.0691], ["N", 0.5, 0.5, 0.0691], ["N", 0.6667, 0.8333, 0.0691], ["N", 0.5, 0.0, 0.0691], ["N", 0.6667, 0.3333, 0.0691], ["N", 0.8333, 0.6667, 0.0691], ["N", 0.8333, 0.1667, 0.0691], ["Ga", 0.0, 0.5, 0.1109], ["Ga", 0.1667, 0.8333, 0.1109], ["Ga", 0.0, 0.0, 0.1109], ["Ga", 0.1667, 0.3333, 0.1109], ["Ga", 0.3333, 0.6667, 0.1109], ["Ga", 0.3333, 0.1667, 0.1109], ["Ga", 0.5, 0.5, 0.1109], ["Ga", 0.6667, 0.8333, 0.1109], ["Ga", 0.5, 0.0, 0.1109], ["Ga", 0.6667, 0.3333, 0.1109], ["Ga", 0.8333, 0.6667, 0.1109], ["Ga", 0.8333, 0.1667, 0.1109], ["N", 0.1667, 0.6667, 0.1246], ["N", 0.3333, 1.0, 0.1246], ["N", 0.1667, 0.1667, 0.1246], ["N", 0.3333, 0.5, 0.1246], ["N", 0.5, 0.8333, 0.1246], ["N", 0.5, 0.3333, 0.1246], ["N", 0.6667, 0.6667, 0.1246], ["N", 0.8333, 1.0, 0.1246], ["N", 0.6667, 0.1667, 0.1246], ["N", 0.8333, 0.5, 0.1246], ["N", 0.0, 0.8333, 0.1246], ["N", 1.0, 0.3333, 0.1246], ["Ga", 0.1667, 0.6667, 0.1663], ["Ga", 0.3333, 1.0, 0.1663], ["Ga", 0.1667, 0.1667, 0.1663], ["Ga", 0.3333, 0.5, 0.1663], ["Ga", 0.5, 0.8333, 0.1663], ["Ga", 0.5, 0.3333, 0.1663], ["Ga", 0.6667, 0.6667, 0.1663], ["Ga", 0.8333, 1.0, 0.1663], ["Ga", 0.6667, 0.1667, 0.1663], ["Ga", 0.8333, 0.5, 0.1663], ["Ga", 0.0, 0.8333, 0.1663], ["Ga", 1.0, 0.3333, 0.1663], ["N", 0.0, 0.5, 0.18], ["N", 0.1667, 0.8333, 0.18], ["N", 0.0, 0.0, 0.18], ["N", 0.1667, 0.3333, 0.18], ["N", 0.3333, 0.6667, 0.18], ["N", 0.3333, 0.1667, 0.18], ["N", 0.5, 0.5, 0.18], ["N", 0.6667, 0.8333, 0.18], ["N", 0.5, 0.0, 0.18], ["N", 0.6667, 0.3333, 0.18], ["N", 0.8333, 0.6667, 0.18], ["N", 0.8333, 0.1667, 0.18], ["Ga", 0.0, 0.5, 0.2218], ["Ga", 0.1667, 0.8333, 0.2218], ["Ga", 0.0, 0.0, 0.2218], ["Ga", 0.1667, 0.3333, 0.2218], ["Ga", 0.3333, 0.6667, 0.2218], ["Ga", 0.3333, 0.1667, 0.2218], ["Ga", 0.5, 0.5, 0.2218], ["Ga", 0.6667, 0.8333, 0.2218], ["Ga", 0.5, 0.0, 0.2218], ["Ga", 0.6667, 0.3333, 0.2218], ["Ga", 0.8333, 0.6667, 0.2218], ["Ga", 0.8333, 0.1667, 0.2218], ["N", 0.1667, 0.6667, 0.2355], ["N", 0.3333, 1.0, 0.2355], ["N", 0.1667, 0.1667, 0.2355], ["N", 0.3333, 0.5, 0.2355], ["N", 0.5, 0.8333, 0.2355], ["N", 0.5, 0.3333, 0.2355], ["N", 0.6667, 0.6667, 0.2355], ["N", 0.8333, 1.0, 0.2355], ["N", 0.6667, 0.1667, 0.2355], ["N", 0.8333, 0.5, 0.2355], ["N", 0.0, 0.8333, 0.2355], ["N", 1.0, 0.3333, 0.2355], ["H", 0.3333, 1.0, 0.2572], ["H", 0.1667, 0.1667, 0.2572], ["H", 0.3333, 0.5, 0.2572], ["H", 0.5, 0.8333, 0.2572], ["H", 0.6667, 0.6667, 0.2572], ["H", 0.6667, 0.1667, 0.2572], ["H", 0.8333, 0.5, 0.2572], ["H", 0.0, 0.8333, 0.2572], ["H", 1.0, 0.3333, 0.2572], ["O", 0.5104, 0.2904, 0.8469], ["O", 0.0356, 0.199, 0.6868], ["O", 0.7273, 0.9254, 0.83], ["O", 0.8209, 0.5784, 0.6881], ["O", 0.5799, 0.0676, 0.715], ["O", 0.6549, 0.8314, 0.6368], ["Si", 0.168, 0.6618, 0.7747], ["O", 0.454, 0.6459, 0.7364], ["O", 0.0984, 0.1814, 0.7425], ["O", 0.797, 0.7051, 0.9615], ["Si", 0.061, 0.7567, 0.9045], ["N", 0.003, 0.0551, 0.844], ["O", 0.0777, 0.8049, 0.7078], ["O", 0.4639, 0.4744, 0.6385], ["O", 0.0416, 0.7473, 0.8698], ["O", 0.9064, 0.6442, 0.9172], ["O", 0.304, 0.6633, 0.6345], ["Si", 0.1686, 0.6629, 0.9475], ["O", 0.8293, 0.39, 0.9078], ["Si", 0.6058, 0.7021, 0.7197], ["O", 0.1624, 0.6925, 0.9141], ["O", 0.4218, 0.467, 0.9414], ["O", 0.9806, 0.0518, 0.6367], ["O", 0.7089, 0.0102, 0.6753], ["Si", 0.7854, 0.5086, 0.9022], ["O", 0.7245, 0.0512, 0.785], ["N", 0.5037, 0.5448, 0.7837], ["Si", 0.8537, 0.0631, 0.8465], ["O", 0.8436, 0.1232, 0.724], ["Si", 0.2586, 0.9698, 0.797], ["O", 0.9027, 0.8179, 0.6688], ["Si", 0.679, 0.8935, 0.7966], ["O", 0.2128, 0.6846, 0.6861], ["O", 0.7442, 0.7956, 0.7859], ["Si", 0.9955, 0.9404, 0.8182], ["O", 0.6621, 0.2138, 0.822], ["O", 0.6119, 0.3515, 0.7051], ["O", 0.0481, 0.1228, 0.9081], ["O", 0.636, 0.6638, 0.6877], ["O", 0.7956, 0.2876, 0.9678], ["Si", 0.0249, 0.8977, 0.6913], ["O", 0.8245, 0.9214, 0.9303], ["O", 0.3394, 0.8914, 0.7242], ["O", 0.9825, 0.4952, 0.6384], ["O", 0.1988, 0.0509, 0.9696], ["O", 0.8182, 0.3209, 0.7802], ["Si", 0.4516, 0.3015, 0.7117], ["O", 0.7756, 0.5668, 0.87], ["Si", 0.1416, 0.1236, 0.7704], ["Si", 0.7804, 0.4373, 0.7047], ["Si", 0.855, 0.3544, 0.6514], ["O", 0.8772, 0.1992, 0.8284], ["O", 0.5537, 0.9902, 0.6348], ["Si", 0.3363, 0.4077, 0.6604], ["O", 0.0189, 0.5552, 0.9613], ["O", 0.5171, 0.7973, 0.787], ["Si", 0.53, 0.503, 0.9146], ["N", 0.167, 0.9905, 0.8238], ["Si", 0.2708, 0.465, 0.9431], ["O", 0.9957, 0.0152, 0.7875], ["Si", 0.3232, 0.6624, 0.6677], ["Si", 0.4228, 0.3692, 0.7757], ["Si", 0.3886, 0.3016, 0.8638], ["Si", 0.695, 0.0163, 0.7102], ["Si", 0.6827, 0.6348, 0.7744], ["O", 0.8455, 0.4699, 0.7365], ["O", 0.6344, 0.1585, 0.9248], ["P", 0.2753, 0.0135, 0.6557], ["O", 0.6349, 0.4414, 0.9187], ["Si", 0.7167, 0.767, 0.9427], ["O", 0.4165, 0.0598, 0.8081], ["Si", 0.9863, 0.1196, 0.7169], ["Si", 0.7737, 0.1964, 0.8031], ["Si", 0.8005, 0.277, 0.9325], ["Si", 0.1895, 0.7559, 0.7135], ["Si", 0.8564, 0.478, 0.771], ["O", 0.4317, 0.3634, 0.741], ["N", 0.1527, 0.3089, 0.9594], ["O", 0.7071, 0.3115, 0.6371], ["O", 0.22, 0.0306, 0.768], ["O", 0.1472, 0.6574, 0.7406], ["O", 0.8709, 0.8411, 0.8816], ["O", 0.3945, 0.1359, 0.7208], ["O", 0.2732, 0.2894, 0.8401], ["N", 0.1004, 0.9082, 0.9182], ["O", 0.479, 0.8047, 0.6743], ["O", 0.5237, 0.2221, 0.9664], ["P", 0.5157, 0.1055, 0.9469], ["O", 0.0094, 0.5687, 0.7856], ["O", 0.4453, 0.432, 0.8854], ["O", 0.5154, 0.31, 0.7906], ["O", 0.1833, 0.4095, 0.9125], ["O", 0.8939, 0.7775, 0.8283], ["O", 0.6952, 0.6551, 0.7398], ["O", 0.6092, 0.7823, 0.9635], ["O", 0.2699, 0.596, 0.7795], ["O", 0.9089, 0.2242, 0.9283], ["O", 0.8415, 0.3544, 0.6861], ["O", 0.1637, 0.0222, 0.6753], ["Si", 0.1776, 0.1187, 0.8474], ["O", 0.6592, 0.8678, 0.7223], ["Si", 0.2131, 0.9621, 0.9431], ["O", 0.1956, 0.878, 0.6383], ["Si", 0.8912, 0.7316, 0.8617], ["N", 0.184, 0.3238, 0.6409], ["O", 0.3374, 0.1433, 0.6368], ["O", 0.3776, 0.0471, 0.9306], ["O", 0.7664, 0.552, 0.7821], ["O", 0.7465, 0.6149, 0.6366], ["Si", 0.5227, 0.2201, 0.8172], ["P", 0.4261, 0.028, 0.7069], ["P", 0.596, 0.9072, 0.6538], ["O", 0.5194, 0.992, 0.9646], ["O", 0.2776, 0.1425, 0.8758], ["O", 0.33, 0.5297, 0.6795], ["O", 0.9639, 0.9637, 0.7138], ["O", 0.3683, 0.3206, 0.6856], ["N", 0.288, 0.6158, 0.9575], ["N", 0.3921, 0.0116, 0.6748], ["Si", 0.8992, 0.9798, 0.8997], ["O", 0.2289, 0.8148, 0.789], ["O", 0.2119, 0.8242, 0.9625], ["Si", 0.7656, 0.663, 0.6692], ["O", 0.8183, 0.0452, 0.8803], ["Si", 0.0682, 0.2555, 0.9266], ["Si", 0.431, 0.6441, 0.7714], ["Si", 0.0269, 0.1974, 0.6522], ["O", 0.8938, 0.2271, 0.6416], ["O", 0.6283, 0.6706, 0.9152], ["O", 0.2588, 0.2725, 0.7842]]}, "definitions": "The barrier for holes is the channel's valence edge less the insulator's, and that for electrons is the insulator's conduction edge less the channel's. By our own rule, the glass's valence edge passes over one filled level for every 20 anions, which in oxides usually puts it 0.2 to 0.7 eV under the highest, and with nitrogen can put it further. Its conduction edge passes over up to as many empty levels that are spread over fewer than ten atoms.", "run_times": ["r²SCAN and HSE06 on the channel's crystal (4 atoms): 11 s on 16 vCPUs (Intel Xeon).", "melt, quench and vibrations of the glass with PET-MAD, 6 runs (118 atoms): 2,451 to 3,202 s each on 4 vCPUs (AMD EPYC).", "r²SCAN relaxation of the glass in the DFT code, 5 runs (118 atoms): 135 to 715 s each on 16 vCPUs (AMD EPYC, Intel Xeon).", "levels of the glass in the DFT code, once with HSE06 and twice with dielectric-dependent PBE0, 5 runs (118 atoms): 357 to 1,189 s each on 16 vCPUs (AMD EPYC, Intel Xeon).", "r²SCAN relaxation of the glass in the DFT code, with no result: 418 s on 16 vCPUs (Intel Xeon).", "melt and quench of the insulator on the channel with PET-MAD, 10 runs (298 atoms): 1,027 to 4,419 s each on 16 vCPUs (AMD EPYC, Intel Xeon).", "r²SCAN relaxation of the stack in the DFT code, 10 runs (388 atoms): 448 to 1,323 s each on 16 vCPUs (AMD EPYC, Intel Xeon)."]}